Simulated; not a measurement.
{"formula": "LaSb", "space_group": "Fm-3m", "property": "relaxed structure and ground state", "method": {"name": "AM05", "program": "VASP 6.6.1", "in_general": "The crystal is relaxed with density functional theory in VASP, a plane-wave PAW code, using AM05, a GGA functional, with spin. DFT starts from a learned potential's guess (PET-MAD or PET-OMat) where that lies near the starting structure, and from the starting structure too where the guess goes far. A few collinear magnetic orders are tried wherever a moment survives, and the relaxation keeps the starting symmetry unless such an order lowers it. All this is at 0 K, for perfectly ordered crystals, without zero-point energy, spin–orbit coupling, a Hubbard U or long-range dispersion forces. VASP gives the energies, forces and stresses, and our own optimiser moves the atoms and the cell, with the stress corrected for the finite cutoff."}, "structure": {"cell": {"a": 6.46}, "sites": [["La", "4a", 0, 0, 0], ["Sb", "4b", 0.5, 0.5, 0.5]], "relaxed_in": "AM05", "starting_structure": "a measured one from the Crystallography Open Database", "before_relaxation": {"space_group": "Fm-3m", "cell": {"a": 6.49}, "sites": [["La", "4a", 0, 0, 0], ["Sb", "4b", 0.5, 0.5, 0.5]]}}, "values": {"volume_Å3_per_atom": 33.69, "density_g_per_cm3": 6.42, "formation_energy_eV_per_atom": -1.238, "band_gap_eV": 0.0, "magnetic_order": "none"}, "measured": ["Measured at an unlisted temperature: a = 6.490 Å (Abdusalyamova et al., Journal of the Less-Common Metals 166, 221, 1990; COD 1537613). The relaxed volume is 1.4% smaller."], "notes_on_the_results": {"notes": ["Relaxed LaSb: space group Fm-3m, 2 atoms in the primitive cell, 33.69 Å³ per atom, 6.42 g/cm³", "Neighbours: La has 6 Sb at 3.23 Å [octahedron]. Sb has 6 La at 3.23 Å [octahedron].", "Formation energy: −1.238 eV per atom, from double hcp La (space group P6_3/mmc) and rhombohedral Sb (space group R-3m).", "Magnetism: no moments. No lower state came from starting with parallel spins.", "Band gap (AM05): none, as the valence and conduction bands overlap, by at least 0.48 eV. The density of states at the Fermi level, averaged over about 0.1 eV, is 0.13 per eV per atom."]}, "run_times": {"this_calculation": ["VASP, AM05 single point, 3 runs (2 atoms, light settings): from 12 s (9×9×9 k-mesh) to 20 s (9×9×9 k-mesh, spin-polarised) on 16 vCPUs (Intel Xeon), summing to 45 s.", "The learned potential PET-OMat, finite-difference Hessian to precondition DFT's relaxation, 2 runs (2 atoms): 8 s each on 4 vCPUs (Intel Xeon).", "VASP, AM05 relaxation, 2 runs (2 atoms): 39 s (12×12×12 k-mesh, 3 steps) and 68 s (9×9×9 k-mesh, 4 steps) on 16 vCPUs.", "VASP, AM05 single point with band energies (2 atoms, 9×9×9 k-mesh, bands at 268 k-points): 32 s on 16 vCPUs (Intel Xeon).", "Together these used 50 vCPU-minutes."]}}